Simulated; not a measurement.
{"formula": "MgScNpO6", "space_group": "P-31c", "property": "refractive index and optical absorption", "method": {"name": "r²SCAN by independent particles, moved to HSE06's gap, without excitons, local fields, phonons or spin–orbit coupling", "program": "dft", "known_error": "In our tests on 54 crystals with direct gaps over 1.2 eV, it missed the refractive index measured below the gap by 3% on average, while Abbe numbers were about a quarter too high, and absorption near the edge was often only half the measured."}, "notes": ["The onsets share the error of HSE06's gap. In our three tests on gaps that end in an empty f level, HSE06 without spin–orbit coupling lay 0 to 1.1 eV above the measured optical gap.", "The remaining notes are on the crystal's structure and ground state.", "Where empty 5f levels set the gap, that in r²SCAN can be far narrower than a hybrid functional's, and we haven't tested it against measurement.", "With spin–orbit coupling a gap in r²SCAN is usually too narrow, so it needn't be nearer the real one than the gap without."], "caution": "Some of these results are doubtful; see the notes after them.", "structure": {"cell": {"a": 5.262, "c": 9.084}, "sites": [["Mg", "2c", "1/3", "2/3", 0.25], ["Sc", "2b", 0, 0, 0], ["Np", "2d", "2/3", "1/3", 0.25], ["O", "12i", 0.0099, 0.3432, 0.6319]], "relaxed_in": "r²SCAN", "starting_structure": "a calculated one from the Alexandria database"}, "values": {"refractive_index_at_long_wavelengths": 2.21, "electronic_permittivity": 4.87, "refractive_index_at_589_nm": 2.3, "refractive_index_at_589_nm_by_polarisation": {"across c": 2.34, "along c": 2.24}, "birefringence_at_long_wavelengths": 0.095, "birefringence_at_589_nm": 0.103, "abbe_number": 15, "onset_of_direct_absorption_at_1_per_μm_eV": 2.91, "onset_above_band_gap_eV": 0.06, "onset_of_direct_absorption_at_10_per_μm_eV": 3.98, "direct_absorption_at_589_nm_per_μm": 0, "efficiency_of_an_ideal_solar_cell_0.5_μm_thick_by_direct_absorption_percent": 5.4}, "ground_state": {"method": "r²SCAN", "program": "dft", "energy_above_hull_meV_per_atom": 100, "magnetic_order": "none"}, "notes_on_the_results": {"notes": ["Every transition is moved up by 1.68 eV, which makes the least direct gap 2.85 eV, as in HSE06. That is also its band gap.", "The transition across r²SCAN's least direct gap, at Γ, is forbidden or nearly so: its Kane energy 2|p|²/m is under 0.01 eV. No transition at that point up to 3.0 eV higher has a mean Kane energy of 1 eV.", "Some polarisation reaches 1 per μm at 2.89 eV, and at 2.98 eV all of them do, a spread of 0.09 eV. By axis, it is first reached at 2.89 eV across c and 2.98 eV along c.", "Up to 10 eV, the mean ε₂, smoothed by 0.1 eV, has 5 peaks, of which the lowest in energy and the most prominent are 0.59 at 3.3 eV, 5.5 at 4.5 eV, 7.2 at 7.5 eV and 5.7 at 9.2 eV.", "Sunlight (AM1.5G) offers 2.8 mA/cm² above the band gap of 2.85 eV, of which a film 500 nm thick on a mirror, with no reflection at its front, absorbs 2.3. With only the radiative loss of a perfect absorber with that gap, a film's efficiency would be 5.4%. That is as uncertain as the absorption near the edge.", "The shift exceeds the gap that it corrects, so the strength of the absorption near the edge is uncertain. With an empty 5f shell, the real absorption can begin far under HSE06's gap. UO₃'s begins about 1 eV under it (Wei et al., Chem. Sci. 16, 6744, 2025), and uranyl salts absorb from 2.5 eV (Skrodzki et al., Sci. Rep. 8, 11629, 2018), though our HSE06 gives UO₂F₂ a gap of 5.0 eV. If p, d or f levels of Np form a band edge, spin–orbit coupling mixes them, which can brighten a weak or forbidden transition, though not one that parity forbids, and can shrink the spread between polarisations. r²SCAN misplaces the f levels of Np, so the transitions from or to them are unreliable.", "Spin–orbit coupling, which is left out, narrows the least direct gap by 0.32 eV, and may move the onsets by as much. The Abbe number would be lower, with the edge so near to blue light. A solar cell's efficiency could be far from this one."]}, "run_times": {"this_property": ["HSE06 single point with band energies (18 atoms, 75 k-points, bands at 3 k-points): 91 s on 16 vCPUs (Intel Xeon).", "r²SCAN single point with independent-particle optics, 2 runs (18 atoms, 75 k-points): 24 s (1 k-point for the optics, 57 empty bands) and 12 min (84 empty bands, k·p interpolation between the k-points) on 4 vCPUs (Intel Xeon).", "Together these used 73 vCPU-minutes."]}}